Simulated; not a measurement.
{"series": "Guests put into the same voids of amorphous Hf₄₁Si₁₁N₄₈, in which only the guest changes", "guest": "Cu", "host": "amorphous Hf₄₁Si₁₁N₄₈", "what": "One extra Cu atom, put in turn into each cell's roomiest void and the roomiest that lies 4.5 Å or more from that, and the lowest way that was found out of the place in which it comes to rest. That can be the site of a host atom, which it has pushed away. These are single hops, often uphill or with neighbours moving too, and not a path across the film.", "method": "Plane-wave PAW DFT in our DFT code, in neutral cells at the host's own lattice, with a Gaussian smearing of 0.1 eV and no vibrational terms. r²SCAN relaxed the atoms to about 0.025 eV/Å, and ran climbing-image elastic bands to 0.06, at the one k-point (¼, ¼, ¼) and without the program's default test that a top has only one unstable direction. Its energies are single points with a search for lower electronic states, on a shifted 2×2×2 mesh, with a smooth cutoff centred on 510 eV, and are extrapolated to no smearing. PBEsol and RPBE have the same structures, scaled to the host's volume in that functional, with no relaxation or search of their own, so a very low barrier can come out negative. They start from r²SCAN's state, or for a foreign guest from V to Ni afresh, with a moment on it.", "search": "The learned potential PET-MAD-S 1.6 let the guest fall, up to six times, to any lower state that it found within 2 Å or behind a barrier under 0.3 eV. It then pulled it in up to 16 directions until it rested in a well 2 Å or more away, and relaxed up to six of those paths. r²SCAN ran up to four of the lowest. From r²SCAN's start, another learned potential then made bands to up to 32 points around the guest, and r²SCAN ran up to three of the lowest. Where r²SCAN met a lower start, both searches proposed again from there, for up to six rounds in all. r²SCAN's lowest band from the last start that moves the guest 1.8 Å or more is given, with any that ends in a well preferred. In 1 of the voids a like guest's result pointed to a much lower path or site, so its path, or its whole structure with this guest in its place, was tried too, with more rounds from any lower start. ", "definitions": "The solution energy is the cell's with the guest, less the host's and that of an atom of the guest's element. Where the host relaxed to a lower state once the guest was taken out, that state is the reference (host_settled_by_eV). The barrier is the path's top over its start, and the top over the element is the sum of those two. Any settling of the glass along the path counts in its top and end. An element's reference is its crystal, relaxed in each functional: face-centred cubic Cu. A rate is (kT/h) exp(−barrier/kT), with that prefactor assumed, for a guest that is already at the start. It ignores the hop back, and so is no rate of diffusion. Neighbours lie within 0.45 Å of the sum of the two covalent radii. Charges and volumes are Bader's, and are null where the program warned of unstable basins at or beside the guest, and for Be, whose charges proved erratic. Moments are Hirshfeld's, and in a host that is otherwise no magnet a small one on the cell alone may be an artefact. atoms_near lists those within 3.6 Å of the guest, by their x, y and z from it in Å. band is at the one k-point, and gives each image's distance of the guest from its start in Å, and its energy in eV. Of the other bands, an unfinished one was usually stopped as too high, so its top is no saddle, and one to no well ends under 0.05 eV below its top. band's_warnings are the program's own codes. estimated_change_at_a_relaxed_volume_eV comes from the pressures and the bulk modulus, and isn't included in any value.", "lab_check": "This missed its check. It rests on three loose measurements of Cu's activation energy, with a mark of 25% on average. The last probably includes the energy of solution, and our mean top over the element is 58% under it. We found no value that we could use for amorphous Ta–N, Ta–Si–N, Ti–Si–N, W–N or a carbide. In 32 scored cases in metallic glasses the same barrier was on average 53% off, and too low in all. So these single hops' barriers and rates shouldn't be taken for those of long-range diffusion. No solution energy was checked.", "known_errors": "Sites differ, so in nitrides and carbides a case's mean solution energy has a standard error of about 0.24 eV (34% of its typical size), and its mean barrier one of 0.23 eV (18%). In other hosts those are 0.16 eV (26%) and 0.18 eV (16%). A missed path leaves a barrier too high, and a missed site leaves a solution energy too high and usually its barrier too low. A settling of the glass that no run exposed counts as binding, and leaves a solution energy too low. The later rounds of the search lowered the first round's top by over 0.1 eV in 161 of 791 voids. In 5% of hops the motion across the top is chiefly the host's, so the barrier of the guest's own step may differ. In 15 cases, a search twice as hard from another seed moved 90 solution energies by a mean of 0.24 eV (31% of their mean size): 22 down and 14 up by over 0.1 eV, and at worst by 2.0. It moved 88 barriers by a mean of 0.29 eV (22% of their mean size): 22 down and 24 up by over 0.1 eV, and at worst by 2.5. It moved those 15 cases' mean barriers by a mean of 0.16 eV (12% of their mean size). Going from the one k-point to the mesh moved 1309 barriers of voids and vacancies by a mean of 0.05 eV (5% of their mean size), and a 3×3×3 mesh then moved 16 voids' barriers by a mean of 0.02 eV (1% of their mean size). VASP's r²SCAN, on the same structures, differed from 23 barriers by a mean of 0.005 eV (0.5% of their mean size). The test of a top's order left 13 voids' barriers unchanged, 12 of them in metallic glasses. Three more, in trial cells of nitrides, gave no comparison, as the repeat found a lower start. No larger cell was tried.", "the_host": {"cells": "3 periodic cells with no surface, chosen from four or five for a low energy and no strong Bragg peak, though so small a cell can be partly ordered or demixed. Learned potentials quenched them from the melt (NEP89, under 1 GPa, at about 600 K/ps; PET-MAD-S 1.6 at about 300 K/ps), with springs to keep hot anions from pairing. The learned PET-MAD-S 1.6 annealed each briefly and kept whichever of 430 or more local disturbances, swaps of unlike atoms among them, lowered it, and r²SCAN relaxed it to about zero stress. Such a glass can still settle further, and a deposited film can be more porous, less pure or crystalline.", "atoms_in_a_cell": {"Hf": 46, "N": 54, "Si": 12}, "in_r²SCAN_without_spin": {"density_g_cm3": 9.89, "one_cell's_rough_bulk_modulus_GPa": 170, "states_at_the_Fermi_level_per_eV_and_atom": 0.15, "mean_Bader_charges_e": {"Hf": 2.19, "N": -1.85, "Si": -0.09}}}, "over_the_voids": {"solution_energy_eV": {"count": 6, "mean": {"r²SCAN": 0.48, "RPBE": 0.58}, "r²SCAN's_range": [-0.14, 1.17], "r²SCAN's_standard_error": 0.17, "methods'_agreement_beyond_0.05_eV": {"on_each_member's_sign": {"agree": 6, "disagree": 0}, "on_each_pair's_order": {"agree": 12, "disagree": 0, "too_close_to_tell": 3}}}, "barrier_eV": {"count": 6, "mean": {"r²SCAN": 0.96, "PBEsol": 0.92, "RPBE": 0.9}, "r²SCAN's_range": [0.26, 1.84], "r²SCAN's_standard_error": 0.22, "methods'_agreement_beyond_0.05_eV": {"on_each_member's_sign": {"agree": 6, "disagree": 0}, "on_each_pair's_order": {"agree": 12, "disagree": 1, "too_close_to_tell": 2}}}, "top_over_the_element_eV": {"count": 6, "mean": {"r²SCAN": 1.45, "PBEsol": 1.29, "RPBE": 1.48}, "r²SCAN's_range": [2.24], "r²SCAN's_standard_error": 0.17, "methods'_agreement_beyond_0.05_eV": {"on_each_member's_sign": {"agree": 6, "disagree": 0}, "on_each_pair's_order": {"agree": 11, "disagree": 0, "too_close_to_tell": 4}}}}, "voids": [{"cell": 1, "doubts": ["Some of these results are doubtful; see the notes after them."], "barrier_eV": {"PBEsol": 0.68, "RPBE": 0.74}, "end_over_start_eV": {"r²SCAN": 0.43, "PBEsol": 0.37, "RPBE": 0.38}, "log10_of_the_hop's_rate_per_s": {"100 °C": {"r²SCAN": 3.0, "PBEsol": 3.7, "RPBE": 2.9, "spread": 0.8}, "400 °C": {"r²SCAN": 7.7, "PBEsol": 8.0, "RPBE": 7.6, "spread": 0.4}}, "in_r²SCAN": {"start's_distance_from_the_void_Å": 1.6, "at_the_start": {"neighbours": {"Hf": {"count": 5, "shortest_Å": 2.7, "mean_Å": 3.01}, "N": {"count": 1, "shortest_Å": 1.91, "mean_Å": 1.91}, "Si": {"count": 2, "shortest_Å": 2.27, "mean_Å": 2.31}}, "charge_e": -0.26, "volume_Å³": 16.3, "moment_μB": 0.0, "atoms_near": "N 1.20 1.29 0.75; Si 0.04 -2.02 1.04; Si -0.14 -0.41 -2.32; Hf -2.19 -1.44 -0.64; Hf 1.90 1.52 -1.26; N 1.65 -0.53 -2.24; Hf 0.15 1.23 2.56; N -2.76 0.51 -1.41; Hf 1.24 -2.63 -1.43; N -0.74 -2.09 -2.48; N 0.42 2.65 -2.18; Hf -1.58 1.81 -2.57; Si 2.10 -1.95 2.16"}, "host_atoms_displaced_over_1_Å_at_the_start": {"Si": 1}, "rise_in_the_cell's_pressure_on_insertion_GPa": 0.63, "estimated_change_at_a_relaxed_volume_eV": {"solution_energy": -0.01, "barrier": 0.0}, "at_the_top": {"neighbours": {"Hf": {"count": 5, "shortest_Å": 2.65, "mean_Å": 2.94}, "N": {"count": 1, "shortest_Å": 1.92, "mean_Å": 1.92}, "Si": {"count": 3, "shortest_Å": 2.2, "mean_Å": 2.38}}, "charge_e": -0.32, "volume_Å³": 15.5, "moment_μB": 0.0}, "moving_most_across_the_top": "Si, 2.6 Å from the guest", "at_the_end": {"neighbours": {"Hf": {"count": 4, "shortest_Å": 2.68, "mean_Å": 2.97}, "Si": {"count": 4, "shortest_Å": 2.28, "mean_Å": 2.32}}, "charge_e": -0.68, "volume_Å³": 15.2, "moment_μB": 0.0}, "jump_Å": 3.62, "neighbours_left_behind": 7, "other_atoms_that_moved_over_1_Å": ["Si 2.0"], "band": [[0.0, 0.0], [0.3, 0.37], [0.5, 0.64], [0.6, -0.04], [0.5, -0.04], [1.4, 0.16], [2.6, 0.17], [3.1, 0.0], [3.2, -0.15], [3.3, -0.24], [3.6, 0.3]], "band's_warnings": ["neb_end_point"], "other_bands'_tops_eV": ["0.66", "0.66", "1.20 (unfinished)", "1.34 (unfinished)"], "moved_with_spin": false, "rise_in_the_cell's_pressure_from_start_to_top_GPa": 0.09}, "notes_on_the_results": {"doubts": ["The motion across the top is chiefly that of other atoms, so the barrier of the hopping atom's own step may differ."]}}, {"cell": 1, "took_the_site_of_a_host_atom": "Si", "solution_energy_eV": {"r²SCAN": -0.14, "PBEsol": -0.27, "RPBE": -0.09}, "barrier_eV": {"PBEsol": 0.99, "RPBE": 1.2}, "top_over_the_element_eV": {"PBEsol": 0.72, "RPBE": 1.11}, "end_over_start_eV": {"PBEsol": 0.96, "RPBE": 1.2}, "log10_of_the_hop's_rate_per_s": {"100 °C": {"r²SCAN": -3.5, "PBEsol": -0.5, "RPBE": -3.3, "spread": 3.0}, "400 °C": {"r²SCAN": 4.1, "PBEsol": 5.7, "RPBE": 4.2, "spread": 1.6}}, "in_r²SCAN": {"start's_distance_from_the_void_Å": 2.5, "at_the_start": {"neighbours": {"Hf": {"count": 5, "shortest_Å": 2.74, "mean_Å": 2.92}, "Si": {"count": 3, "shortest_Å": 2.32, "mean_Å": 2.37}}, "charge_e": -0.93, "volume_Å³": 19.1, "moment_μB": 0.0}, "host_atoms_displaced_over_1_Å_at_the_start": {"Si": 2}, "rise_in_the_cell's_pressure_on_insertion_GPa": 0.28, "estimated_change_at_a_relaxed_volume_eV": {"solution_energy": 0.0, "barrier": 0.0}, "at_the_top": {"neighbours": {"Hf": {"count": 5, "shortest_Å": 2.75, "mean_Å": 2.95}, "N": {"count": 1, "shortest_Å": 2.01, "mean_Å": 2.01}, "Si": {"count": 2, "shortest_Å": 2.34, "mean_Å": 2.36}}, "charge_e": -0.07, "volume_Å³": 14.8, "moment_μB": 0.0, "atoms_near": "N -0.68 -1.77 0.64; Si 1.36 1.84 -0.49; Si 1.01 0.13 -2.16; N -2.46 0.75 -0.20; Hf 1.38 -1.93 1.40; Hf -1.35 2.44 -0.48; Hf -2.58 -1.27 -0.26; Hf -0.02 -2.63 -1.52; Si 3.19 -0.31 0.27; Hf 0.28 2.26 2.29; N -2.03 -1.84 -2.07; N -1.64 2.55 1.65; N 1.59 -3.09 -0.29; N 0.96 0.64 3.40"}, "moving_most_across_the_top": "Si, 2.3 Å from the guest", "at_the_end": {"neighbours": {"Hf": {"count": 5, "shortest_Å": 2.69, "mean_Å": 2.92}, "N": {"count": 2, "shortest_Å": 1.98, "mean_Å": 2.08}, "Si": {"count": 2, "shortest_Å": 2.29, "mean_Å": 2.36}}, "charge_e": -0.07, "volume_Å³": 14.1, "moment_μB": 0.0}, "jump_Å": 2.03, "neighbours_left_behind": 3, "other_atoms_that_moved_over_1_Å": ["Si 2.0"], "band": [[0.0, 0.0], [0.2, 0.08], [0.6, 0.54], [1.0, 0.95], [1.4, 1.14], [1.8, 1.19], [2.0, 1.07]], "other_bands'_tops_eV": ["1.19", "1.19", "1.19", "1.19", "1.38", "1.59 (unfinished)"], "moved_with_spin": false, "rise_in_the_cell's_pressure_from_start_to_top_GPa": 0.2}}, {"cell": 2, "solution_energy_eV": {"r²SCAN": 0.55, "PBEsol": 0.59, "RPBE": 0.79}, "barrier_eV": {"r²SCAN": 0.84, "PBEsol": 0.6, "RPBE": 0.64}, "top_over_the_element_eV": {"r²SCAN": 1.39, "PBEsol": 1.19, "RPBE": 1.43}, "end_over_start_eV": {"r²SCAN": 0.77, "PBEsol": 0.57, "RPBE": 0.55}, "log10_of_the_hop's_rate_per_s": {"100 °C": {"r²SCAN": 1.5, "PBEsol": 4.8, "RPBE": 4.3, "spread": 3.3}, "400 °C": {"r²SCAN": 6.8, "PBEsol": 8.7, "RPBE": 8.4, "spread": 1.9}}, "in_r²SCAN": {"start's_distance_from_the_void_Å": 2.0, "at_the_start": {"neighbours": {"Hf": {"count": 6, "shortest_Å": 2.54, "mean_Å": 2.74}, "N": {"count": 2, "shortest_Å": 2.01, "mean_Å": 2.07}}, "charge_e": -0.39, "volume_Å³": 17.5, "moment_μB": 0.0, "atoms_near": "N 1.23 -1.55 0.39; N 1.69 1.16 0.57; Hf 0.56 2.26 -1.01; N 0.10 -0.23 2.54; Hf -0.76 -1.98 1.51; Hf -2.47 -0.20 -0.99; Hf 2.53 -0.45 -0.88; Hf -0.31 1.79 2.13; N 1.44 0.61 -2.34; N -2.72 -0.78 1.02; Hf 2.20 -0.33 2.13; N -0.31 3.41 0.51; N -1.75 0.68 -2.94; N -0.58 -3.51 -0.10"}, "host_atoms_displaced_over_1_Å_at_the_start": {}, "rise_in_the_cell's_pressure_on_insertion_GPa": 0.5, "estimated_change_at_a_relaxed_volume_eV": {"solution_energy": -0.01, "barrier": 0.0}, "at_the_top": {"neighbours": {"Hf": {"count": 6, "shortest_Å": 2.7, "mean_Å": 2.99}, "N": {"count": 2, "shortest_Å": 1.86, "mean_Å": 1.88}}, "charge_e": 0.17, "volume_Å³": 17.3, "moment_μB": 0.0}, "moving_most_across_the_top": "N, 1.9 Å from the guest", "at_the_end": {"neighbours": {"Hf": {"count": 6, "shortest_Å": 2.72, "mean_Å": 3.0}, "N": {"count": 2, "shortest_Å": 1.83, "mean_Å": 1.85}}, "charge_e": 0.33, "volume_Å³": 16.3, "moment_μB": 0.0}, "jump_Å": 2.17, "neighbours_left_behind": 5, "other_atoms_that_moved_over_1_Å": [], "band": [[0.0, 0.0], [0.6, 0.07], [1.1, 0.24], [1.6, 0.38], [1.8, 0.39], [2.0, 0.78], [2.2, 0.72]], "other_bands'_tops_eV": ["0.78", "0.93", "0.93", "1.01 (unfinished)", "2.19 (unfinished)"], "moved_with_spin": false, "rise_in_the_cell's_pressure_from_start_to_top_GPa": 0.01}}, {"cell": 2, "doubts": ["Some of these results are doubtful; see the notes after them."], "solution_energy_eV": {"r²SCAN": 1.17, "PBEsol": 1.1, "RPBE": 1.3}, "barrier_eV": {"r²SCAN": 0.26, "PBEsol": 0.31, "RPBE": 0.31}, "top_over_the_element_eV": {"r²SCAN": 1.43, "PBEsol": 1.41, "RPBE": 1.61}, "end_over_start_eV": {"r²SCAN": -0.22, "PBEsol": -0.19, "RPBE": -0.19}, "log10_of_the_hop's_rate_per_s": {"100 °C": {"r²SCAN": 9.4, "PBEsol": 8.7, "RPBE": 8.7, "spread": 0.7}, "400 °C": {"r²SCAN": 11.2, "PBEsol": 10.8, "RPBE": 10.8, "spread": 0.4}}, "in_r²SCAN": {"start's_distance_from_the_void_Å": 1.6, "at_the_start": {"neighbours": {"Hf": {"count": 6, "shortest_Å": 2.65, "mean_Å": 2.79}, "N": {"count": 2, "shortest_Å": 2.11, "mean_Å": 2.13}}, "charge_e": -0.51, "volume_Å³": 19.2, "moment_μB": 0.0, "cell's_moment_μB": 0.4, "atoms_near": "N 1.55 1.41 0.28; N -0.41 0.40 2.08; Hf 1.73 -0.20 2.00; Hf -0.88 -2.12 -1.36; Hf -0.33 2.38 1.24; Hf 2.43 0.17 -1.22; Hf -1.63 -1.53 1.86; N -0.75 -2.85 0.62; N -1.92 2.44 -0.13; Hf -2.99 0.69 -0.54; N -2.50 -0.84 -1.89; N 0.03 -1.36 -3.23; N -3.35 -0.50 1.04"}, "host_atoms_displaced_over_1_Å_at_the_start": {}, "rise_in_the_cell's_pressure_on_insertion_GPa": 0.45, "estimated_change_at_a_relaxed_volume_eV": {"solution_energy": -0.01, "barrier": 0.0}, "at_the_top": {"neighbours": {"Hf": {"count": 5, "shortest_Å": 2.47, "mean_Å": 2.64}, "N": {"count": 3, "shortest_Å": 1.95, "mean_Å": 2.28}}, "charge_e": -0.38, "volume_Å³": 17.9, "moment_μB": 0.0, "cell's_moment_μB": 0.7, "atoms_near": "N -1.27 -1.45 0.24; N 1.50 -0.80 1.76; N -0.71 1.69 1.62; Hf 1.44 1.32 1.52; Hf -1.35 -0.93 -1.87; Hf 1.64 1.28 -1.64; Hf -2.20 -0.36 1.69; Hf 0.81 -2.59 0.72; N 1.30 2.84 -0.24; N 3.13 0.62 -0.17; N 2.70 -2.23 -0.30"}, "moving_most_across_the_top": "the guest", "at_the_end": {"neighbours": {"Hf": {"count": 7, "shortest_Å": 2.52, "mean_Å": 3.04}, "N": {"count": 2, "shortest_Å": 1.97, "mean_Å": 2.03}}, "charge_e": -0.27, "volume_Å³": 19.1, "moment_μB": 0.0}, "jump_Å": 3.25, "neighbours_left_behind": 6, "other_atoms_that_moved_over_1_Å": [], "band": [[0.0, 0.0], [0.2, 0.17], [0.4, 0.08], [0.9, 0.17], [1.5, 0.32], [2.0, 0.27], [2.6, -0.22], [2.8, -0.6], [3.2, -0.48], [3.2, -0.23]], "band's_warnings": ["neb_end_point"], "other_bands'_tops_eV": ["0.32", "0.40", "0.64", "0.64 (unfinished)"], "moved_with_spin": false, "rise_in_the_cell's_pressure_from_start_to_top_GPa": -0.04}, "notes_on_the_results": {"doubts": ["Between its ends the band dips 0.4 eV below both, so the barrier isn't that of leaving the lowest state on the way."]}}, {"cell": 3, "doubts": ["Some of these results are doubtful; see the notes after them."], "solution_energy_eV": {"r²SCAN": 0.55, "PBEsol": 0.32, "RPBE": 0.65}, "barrier_eV": {"r²SCAN": 0.9, "PBEsol": 1.02, "RPBE": 0.75}, "top_over_the_element_eV": {"r²SCAN": 1.45, "PBEsol": 1.35, "RPBE": 1.4}, "end_over_start_eV": {"r²SCAN": -0.08, "PBEsol": 0.11, "RPBE": -0.2}, "log10_of_the_hop's_rate_per_s": {"100 °C": {"r²SCAN": 0.8, "PBEsol": -0.9, "RPBE": 2.7, "spread": 3.6}, "400 °C": {"r²SCAN": 6.4, "PBEsol": 5.5, "RPBE": 7.5, "spread": 2.0}}, "in_r²SCAN": {"start's_distance_from_the_void_Å": 0.5, "at_the_start": {"neighbours": {"Hf": {"count": 6, "shortest_Å": 2.74, "mean_Å": 2.97}, "N": {"count": 2, "shortest_Å": 2.04, "mean_Å": 2.07}, "Si": {"count": 1, "shortest_Å": 2.41, "mean_Å": 2.41}}, "charge_e": 0.1, "volume_Å³": 14.0, "moment_μB": 0.0, "atoms_near": "N -2.01 -0.11 0.36; N 1.16 -1.49 0.94; Si 1.98 0.61 -1.23; N 1.27 -0.71 -2.22; Hf 0.60 2.67 0.02; Hf -1.55 0.16 2.36; N -0.41 1.97 2.03; Hf 2.48 0.21 1.48; Hf 1.66 -2.27 -0.84; N -0.51 -2.56 -1.49; Hf -2.25 -2.02 -0.38; Hf -0.82 -1.11 -3.07; N 2.28 2.38 1.30; Hf -3.23 1.14 -0.95; N -0.05 -0.87 3.47; Hf 0.08 -2.73 2.33"}, "host_atoms_displaced_over_1_Å_at_the_start": {}, "rise_in_the_cell's_pressure_on_insertion_GPa": 0.23, "estimated_change_at_a_relaxed_volume_eV": {"solution_energy": 0.0, "barrier": -0.07}, "at_the_top": {"neighbours": {"Hf": {"count": 5, "shortest_Å": 2.6, "mean_Å": 3.02}, "N": {"count": 1, "shortest_Å": 2.47, "mean_Å": 2.47}, "Si": {"count": 2, "shortest_Å": 2.33, "mean_Å": 2.55}}, "charge_e": -0.21, "volume_Å³": 16.8, "moment_μB": 0.0}, "moving_most_across_the_top": "the guest", "at_the_end": {"neighbours": {"Hf": {"count": 6, "shortest_Å": 2.68, "mean_Å": 3.04}, "N": {"count": 1, "shortest_Å": 2.14, "mean_Å": 2.14}, "Si": {"count": 2, "shortest_Å": 2.24, "mean_Å": 2.29}}, "charge_e": -0.29, "volume_Å³": 15.8, "moment_μB": 0.0, "cell's_moment_μB": 0.2}, "jump_Å": 4.27, "neighbours_left_behind": 6, "other_atoms_that_moved_over_1_Å": [], "band": [[0.0, 0.0], [0.1, 0.3], [0.6, 0.49], [1.2, 0.45], [2.2, 0.75], [3.3, 0.93], [4.2, 0.4], [4.8, 0.13], [5.5, 0.15], [5.2, -0.47], [4.3, -0.11]], "band's_warnings": ["neb_end_point"], "other_bands'_tops_eV": ["0.96", "2.57 (unfinished)"], "proposed_paths_that_gave_no_band": 2, "moved_with_spin": false, "rise_in_the_cell's_pressure_from_start_to_top_GPa": 1.43}, "notes_on_the_results": {"doubts": ["Between its ends the band dips 0.4 eV below both, so the barrier isn't that of leaving the lowest state on the way."]}}, {"cell": 3, "solution_energy_eV": {"r²SCAN": 0.4, "PBEsol": 0.16, "RPBE": 0.41}, "barrier_eV": {"r²SCAN": 1.84, "PBEsol": 1.93, "RPBE": 1.77}, "top_over_the_element_eV": {"r²SCAN": 2.24, "PBEsol": 2.09, "RPBE": 2.18}, "end_over_start_eV": {"r²SCAN": 1.36, "PBEsol": 1.36, "RPBE": 1.34}, "log10_of_the_hop's_rate_per_s": {"100 °C": {"r²SCAN": -12.0, "PBEsol": -13.2, "RPBE": -11.0, "spread": 2.2}, "400 °C": {"r²SCAN": -0.7, "PBEsol": -1.3, "RPBE": -0.1, "spread": 1.2}}, "in_r²SCAN": {"start's_distance_from_the_void_Å": 1.7, "at_the_start": {"neighbours": {"Hf": {"count": 5, "shortest_Å": 2.77, "mean_Å": 3.0}, "N": {"count": 1, "shortest_Å": 2.02, "mean_Å": 2.02}, "Si": {"count": 2, "shortest_Å": 2.32, "mean_Å": 2.54}}, "charge_e": -0.25, "volume_Å³": 16.5, "moment_μB": 0.0, "atoms_near": "N 0.98 -1.48 -0.96; Si 1.48 1.58 -0.82; Si -2.60 0.46 0.79; Hf -0.77 2.42 1.12; Hf -0.26 -0.54 2.71; Hf -1.14 1.54 -2.22; N -2.49 1.66 -0.45; N -0.24 -2.53 1.75; Hf 1.72 -0.44 -2.67; Si 2.64 -1.81 -0.49; Hf 0.11 -3.31 -0.22; N 1.94 -0.74 2.78; Hf -2.39 -2.28 1.29; N 0.01 0.36 -3.57"}, "host_atoms_displaced_over_1_Å_at_the_start": {"Hf": 1, "N": 1, "Si": 1}, "rise_in_the_cell's_pressure_on_insertion_GPa": 0.91, "estimated_change_at_a_relaxed_volume_eV": {"solution_energy": -0.02, "barrier": -0.04}, "at_the_top": {"neighbours": {"Hf": {"count": 4, "shortest_Å": 2.58, "mean_Å": 2.84}, "N": {"count": 2, "shortest_Å": 2.05, "mean_Å": 2.23}, "Si": {"count": 2, "shortest_Å": 2.14, "mean_Å": 2.31}}, "charge_e": -0.47, "volume_Å³": 16.1, "moment_μB": 0.0}, "moving_most_across_the_top": "the guest", "at_the_end": {"neighbours": {"Hf": {"count": 5, "shortest_Å": 2.7, "mean_Å": 2.95}, "N": {"count": 2, "shortest_Å": 1.98, "mean_Å": 2.0}, "Si": {"count": 1, "shortest_Å": 2.14, "mean_Å": 2.14}}, "charge_e": -0.11, "volume_Å³": 14.6, "moment_μB": 0.0}, "jump_Å": 3.3, "neighbours_left_behind": 6, "other_atoms_that_moved_over_1_Å": ["Hf 1.8"], "band": [[0.0, 0.0], [0.2, 0.22], [0.2, 0.82], [0.1, 0.43], [0.7, 0.85], [1.2, 1.39], [1.8, 1.72], [2.3, 1.86], [2.7, 1.7], [3.0, 1.48], [3.3, 1.4]], "other_bands'_tops_eV": ["2.40 (unfinished)", "2.46 (unfinished)", "2.50 (unfinished)", "2.78 (unfinished)", "3.34 (unfinished)"], "moved_with_spin": false, "rise_in_the_cell's_pressure_from_start_to_top_GPa": 0.58}}], "run_times": ["a search for paths on the learned potential PET-MAD-S 1.6 (113 atoms): 2,758 s on 16 vCPUs (AMD EPYC).", "r²SCAN relaxations and elastic bands in our DFT code, for a guest in a void, 13 runs (113 atoms): 42 to 98 s each on one H200.", "searches for saddles and their ends with a learned potential, and not DFT, 7 runs (113 atoms): 51 to 158 s each on one shared H100.", "searches for lower electronic states, and single points in r²SCAN, PBEsol and RPBE, in our DFT code, 5 runs (113 atoms): 118 to 163 s each on one H200.", "a search for paths on the learned potential PET-MAD-S 1.6, 2 runs (113 atoms): 2,303 to 2,343 s each on 4 vCPUs (AMD EPYC, AMD EPYC 9755).", "r²SCAN relaxations and elastic bands in our DFT code, for a guest in a void, 3 runs (113 atoms): 53 to 128 s each on one H100.", "searches for lower electronic states, and single points in r²SCAN, PBEsol and RPBE, in our DFT code, 4 runs (112 to 113 atoms): 42 to 120 s each on one H100.", "r²SCAN relaxation of an element's crystal in our DFT code (1 atoms): 9 s on 8 vCPUs (AMD EPYC).", "PBEsol relaxation of an element's crystal in our DFT code (1 atoms): 7 s on 8 vCPUs (AMD EPYC).", "RPBE relaxation of an element's crystal in our DFT code (1 atoms): 8 s on 8 vCPUs (AMD EPYC)."]}